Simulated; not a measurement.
{"formula": "Hf2PdZn", "space_group": "P4/mmm", "property": "orbital make-up of the electronic states", "method": {"name": "r²SCAN, with Löwdin's projections of the states", "program": "our DFT code", "known_error": "In our tests on 61 crystals, our DFT code and VASP agreed within 0.05 eV on a centre and 1 point on a share nine times in ten, but another choice of orbitals often changes a share by 10 to 60% of itself, and typically moves a centre by 0.1 eV, or by 0.3 for an early metal's d and 0.7 for a metal's p."}, "notes": ["Our DFT code projects the states on free atoms' orbitals, made orthogonal by Löwdin's method, and our own script averages over energy, so counts and shares are approximate.", "A shell's centre is the mean energy of the middle 80% of its filled states, over all its element's atoms, and its marks are the means around their 10% and 90% points. Its count includes its share of the bonds, so a formally empty shell has one too.", "In our tests against measurement (in arXiv:1505.05245 and arXiv:2007.11150), r²SCAN put the d states of Zn and Cd 1.6 to 3.2 eV too high.", "Energies are from the Fermi level, and states are counted down to −12 eV, or −17 for Hf 5d and Zn 3d. A shell may have gaps between its marks, so its centre is a mean and needn't be a level. Weight in a distant band can pull a mark far out, and the centre too.", "Densities of states are of both spins, and are converged to about 5%, except beside narrow peaks and in dips. Those at the Fermi level are averaged over about 0.1 eV, so beside a steep edge they take in its tail.", "The rest of the states lies in shells that aren't named, such as most elements' outer s, or in no orbital, as between the atoms. Most metals' empty p shells aren't projected on, so their neighbours' counts and shares take in part of that weight.", "These states are calculated without spin–orbit coupling, which would split Hf 5d."], "values": {"filled_shells": {"Hf 5d": {"electrons_per_atom": 3.2, "centre_eV": -2.41, "lower_mark_eV": -5.5, "upper_mark_eV": -0.4}, "Pd 4d": {"electrons_per_atom": 9.1, "centre_eV": -4.13, "lower_mark_eV": -5.0, "upper_mark_eV": -2.6}, "Zn 3d": {"electrons_per_atom": 9.9, "centre_eV": -7.6, "lower_mark_eV": -7.7, "upper_mark_eV": -7.4}}, "states_at_the_fermi_level_per_eV_per_atom": 0.77, "mean_states_per_eV_per_atom_in_ranges_from_the_fermi_level": {"−1.5 to 0 eV": 0.62, "−0.3 to 0 eV": 0.64, "0 to 0.3 eV": 0.88, "0 to 1.5 eV": 0.85}, "shares_at_the_fermi_level_percent": {"Hf 5d": 72, "Pd 4d": 11, "the rest": 16}, "states_at_the_fermi_level_per_eV_per_atom_of_its_element": {"Hf 5d": 1.11, "Pd 4d": 0.35, "Zn 3d": 0.015}}, "structure": {"cell": {"a": 3.351, "c": 6.366}, "sites": [["Hf", "2g", 0, 0, 0.2513], ["Pd", "1c", 0.5, 0.5, 0], ["Zn", "1d", 0.5, 0.5, 0.5]], "relaxed_in": "r²SCAN", "starting_structure": "a calculated one from the Alexandria database"}, "ground_state": {"method": "r²SCAN", "program": "our DFT code", "energy_above_hull_meV_per_atom": 72, "magnetic_order": "none"}, "notes_on_the_results": {"notes": ["Within 1.5 eV of the Fermi level the density of states, per eV and atom and averaged over about 0.1 eV, is highest (1.14) at +1.00 eV. Within 1.5 eV of the Fermi level it is lowest (0.51) at the lower end of that range."]}, "run_times": {"this_property": ["Our DFT code, r²SCAN single point with density of states (4 atoms, 726 k-points, 4,400-point k-mesh for the density of states): 30 s on 4 vCPUs (AMD EPYC)."]}}